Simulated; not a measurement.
{"title": "On bare rutile TiO₂(110), SiBr₄ converts the oxide: one Ti atom leaves with Br ligands, and the rest of the reagent stays", "sort": "conversion", "process": "A model of a step in thermal atomic layer etching. Materials and reagents are varied systematically, so this pair needn't be a known or workable etch.", "surface": "bare rutile TiO₂(110). The reacting atom is one of the top Ti atoms, chosen for its low coordination. It starts with 5 O as neighbours.", "notation": "Each energy is that of its equation's right side less the left, so it's negative where energy is released. What isn't in square brackets is a gas.", "series": [{"series": "On oxides, SiBr₄ converts the oxide: a metal atom leaves with Br ligands, and the rest of the reagent stays", "what_changes": "the surface", "here": "bare rutile TiO₂(110)"}, {"series": "On the (110) face of a rutile dioxide, SiBr₄ converts the oxide: a metal atom leaves with Br ligands, and the rest of the reagent stays", "what_changes": "the compound", "here": "TiO₂"}], "method": {"slab": "The slab was cut from the bulk crystal, with 3 trilayers, of which the lowest is held. Its back has split water, which stands in for the crystal below. For this record DFT relaxed all but the 54 held atoms of the slab's 126 (Ti₃₆H₁₂O₇₈), in a periodic cell of 10.97 by 10.97 Å at 72° (1.15 nm²) that is 30 Å high.", "dft": "Plane-wave PAW DFT in our DFT code, with a cutoff of 570 eV (around which the plane waves fade out), the Γ point alone, Gaussian smearing of 0.02 eV and a dipole correction. Each gas is one molecule in a box, at the same cutoff. Structures were converged on r²SCAN+rVV10's own forces, to 0.03 eV/Å unless a doubt says otherwise, by our optimiser, in which a learned potential only chooses the next point. Each energy is then a single point with a search for lower electronic states, magnetic ones included. The values in HSE06-D3(BJ), rev-vdW-DF2, RPBE and ωB97M-V are such single points on r²SCAN+rVV10's structures, and not those methods' own minima or saddles. RPBE has no dispersion term, so can put a state that dispersion binds, as it does a large adsorbed molecule, far too high.", "search": "Each changed surface was searched with the potential PET-MAD-S 1.6, learned from r²SCAN without spin, with D3(BJ) added, in 432 relaxations from random starts, short hot dynamics, ligands placed anew and hops of anions. Only forms in which every ligand is whole and bonded to some metal atom or the new centre, and no other metal atom has moved by over 1.6 Å, were counted. Those counts include a deeper search, from new starts and with more moves of anions, for the surface with 1 Si in place of its Ti atom. Molecules' shapes and spins were searched with the learned potential OrbMol-v2. DFT relaxed the lowest one or few of each, and its own lowest is given. A lower form may exist."}, "known_errors": ["This sort of step hasn't been checked against measurements on surfaces.", "A search with twice the effort and another seed led DFT to a form of one of the changed surfaces over 0.1 eV lower in 11 of 46 repeated cases (by up to 1.33 eV). Those repeats were made without any deeper search. On halides, slabs with 1.5 to 2.1 times the atoms changed 12 cases' energies by 0.076 eV on average (2.1% of their mean size), and by at most 0.22. VASP, on the same structures and where it found the same total moments, changed 26 cases' energies by 0.035 eV on average (1.3% of their mean size), and by at most 0.18. A finer k-mesh changed 24 cases' energies by 0.007 eV on average (0.2% of their mean size), and by at most 0.08.", "With two or more ligands on the atom, one search alone can miss a far lower form. ", "Molecules and crystals passed our check of the changes between like cases, against measured or tabulated enthalpies, which include the vibrations that these energies lack. r²SCAN+rVV10's mean errors, with their shares of the enthalpies' mean size, were 0.17 eV (5%) for 19 sublimations of halides, 0.10 eV (9%) for 13 gaseous dimers and adducts, 0.31 eV (33%) for 9 gas reactions that each exchange two to four F for Cl (half of it from InF₃ alone) and 0.33 eV (35%) for 4 reactions that form gaseous acetylacetonates. In the first two groups its values mostly lie above the enthalpies. On r²SCAN+rVV10's structures the four shares were 4, 8, 50 and 52% in HSE06-D3(BJ); 11, 10, 39 and 46% in rev-vdW-DF2; 43, 42, 41 and 53% in RPBE; 4, 5, 35 and 24% in ωB97M-V.", "Energies are electronic ones, extrapolated to no smearing, with no zero-point, thermal or entropy terms and no spin–orbit coupling. They hold for this slab and coverage, and the slab's size wasn't varied for this case.", "These are differences between minima. No barrier was calculated, nor any decomposition of the ligands, and each gas is the one written molecule, though some would condense or form larger ones.", "A conversion counts from the free reagent and the bare surface, so it includes the binding of all that stays. The merely adsorbed reagent may lie far lower, so a negative value doesn't show that the oxide is etched."], "doubts": ["Some of these results are doubtful; see the notes after them."], "values": [{"quantity": "energy of the conversion", "definition": "[the starting surface] + SiBr₄ → [the surface with 1 Si in place of its Ti atom] + TiBr₄", "eV": {"r²SCAN+rVV10": -0.48, "HSE06-D3(BJ)": -0.15, "rev-vdW-DF2": -0.55, "RPBE": -0.57, "ωB97M-V": -0.25}, "agreement": "The 4 methods with dispersion agree on the sign, and span 0.40 eV, or 83% of r²SCAN+rVV10's value. RPBE, without dispersion, has the same sign as r²SCAN+rVV10."}], "states": {"about": "All of these are r²SCAN+rVV10's, unless a key names another method. An atom's number is its place in the cell, and a bonded neighbour is any atom within about 1.3 times the sum of the covalent radii. A slab's gap and edges are those of the whole thin slab at its k-points, surface states and underside included, so they aren't the material's own. Where a molecule has no bound empty level, its LUMO is a state of its box. The dipole is the whole cell's, and is positive where its positive end is on top. Numbers differ from state to state. Positions are those of the reacting atom, its ligands and their bonded neighbours, or of the atoms around a vacancy, with the vacuum along +z.", "each": [{"state": "the starting surface", "formula": "Ti₃₆H₁₂O₇₈", "bonded_neighbours_Å": {"Ti98": "O86 1.79, O110 1.94, O109 1.94, O119 1.94, O118 1.94"}, "bonds_that_tie_it_to_the_surface_Å": {"Ti98": [1.79, 1.94, 1.94, 1.94, 1.94]}, "bader_charges_e": {"Ti98": 2.33}, "gap_eV": {"r²SCAN+rVV10": 2.27, "HSE06-D3(BJ)": 3.43}, "band_edges_from_the_vacuum_eV": {"r²SCAN+rVV10": {"highest_filled": -7.53, "lowest_empty": -5.26}, "HSE06-D3(BJ)": {"highest_filled": -8.27, "lowest_empty": -4.84}}, "dipole_e_Å": -0.52, "positions_Å": "O86 2.40 1.74 12.84; Ti98 2.40 1.73 14.64; O109 0.49 1.84 14.97; O110 2.87 3.58 14.97; O118 1.93 -0.13 14.95; O119 4.31 1.62 14.95"}, {"state": "SiBr₄", "formula": "SiBr₄", "bonded_neighbours_Å": {"Si1": "Br4 2.19, Br3 2.19, Br5 2.19, Br2 2.19"}, "bader_charges_e": {"Si1": 2.72, "Br5": -0.68}}, {"state": "the surface with 1 Si in place of its Ti atom", "formula": "Ti₃₅SiH₁₂O₇₈", "bonded_neighbours_Å": {"Si126": "O86 1.68, O117 1.77, O118 1.77, O109 1.77, O108 1.77"}, "bonds_that_tie_it_to_the_surface_Å": {"Si126": [1.68, 1.77, 1.77, 1.77, 1.77]}, "bader_charges_e": {"Si126": 3.3}, "gap_eV": {"r²SCAN+rVV10": 2.26, "HSE06-D3(BJ)": 3.42}, "band_edges_from_the_vacuum_eV": {"r²SCAN+rVV10": {"highest_filled": -7.55, "lowest_empty": -5.29}, "HSE06-D3(BJ)": {"highest_filled": -8.3, "lowest_empty": -4.89}}, "dipole_e_Å": -0.54, "positions_Å": "O86 2.39 1.75 12.88; O108 0.66 1.90 14.89; O109 2.76 3.44 14.89; O117 2.02 0.04 14.89; O118 4.13 1.58 14.89; Si126 2.39 1.74 14.56"}, {"state": "TiBr₄", "formula": "TiBr₄", "bonded_neighbours_Å": {"Ti1": "Br5 2.32, Br4 2.32, Br2 2.32, Br3 2.32"}, "bader_charges_e": {"Ti1": 1.87, "Br2": -0.47, "Br3": -0.47, "Br4": -0.47, "Br5": -0.47}, "homo_lumo_gap_eV": {"r²SCAN+rVV10": 3.4, "HSE06-D3(BJ)": 4.3}, "positions_Å": "Ti1 7.74 7.34 7.64; Br2 6.14 6.38 6.25; Br3 7.36 9.63 7.79; Br4 7.60 6.39 9.75; Br5 9.85 6.96 6.76"}]}, "notes_on_the_results": {"doubts": ["Binding on this face swings with the number of layers. On the bare slab, split water is bound about 0.1 eV (8%) more strongly than the mean for six and seven layers, and NH₃ within 2% of it. The slab's highest filled level lies in its lower half, about 0.3 eV inside the upper half's gap."]}, "run_times": ["r²SCAN+rVV10 relaxation in our DFT code, with the learned potential PET-MAD choosing the steps, 2 runs (126 atoms): 57 to 77 s each on 16 vCPUs (AMD EPYC, Intel Xeon).", "r²SCAN+rVV10 single point in our DFT code, with a search for lower electronic states, 2 runs (126 atoms): 87 to 202 s each on 16 vCPUs (AMD EPYC, Intel Xeon).", "search for low forms with the learned potential PET-MAD and D3(BJ), 4 runs (126 to 129 atoms): 2,259 to 6,318 s each on 16 vCPUs (AMD EPYC).", "search for low forms with the learned potential PET-MAD and D3(BJ) (126 atoms): 2,694 s on 32 vCPUs (AMD EPYC).", "rev-vdW-DF2 single point in our DFT code, with a search for lower electronic states, 2 runs (126 atoms): 41 to 84 s each on 16 vCPUs (AMD EPYC, Intel Xeon).", "RPBE single point in our DFT code, with a search for lower electronic states, 2 runs (126 atoms): 26 to 52 s each on 16 vCPUs (AMD EPYC, Intel Xeon).", "HSE06-D3(BJ) single point in our DFT code, with a search for lower electronic states (126 atoms): 19 s on one H200.", "ωB97M-V single point in our DFT code, with a search for lower electronic states (126 atoms): 35 s on one H100.", "search for a molecule's low forms with the learned potential OrbMol-v2, 2 runs (5 atoms): 10 s each on 8 vCPUs (AMD EPYC).", "r²SCAN+rVV10 relaxation of a molecule in our DFT code, with the learned potential OrbMol-v2 choosing the steps, 2 runs (5 atoms): 16 to 39 s each on 16 vCPUs (AMD EPYC, Intel Xeon).", "r²SCAN+rVV10 single point of a molecule in our DFT code, with a search for lower electronic states, 2 runs (5 atoms): 37 to 74 s each on 8 vCPUs (AMD EPYC, Intel Xeon).", "rev-vdW-DF2 single point of a molecule in our DFT code, with a search for lower electronic states, 2 runs (5 atoms): 20 to 45 s each on 8 vCPUs (AMD EPYC, Intel Xeon).", "RPBE single point of a molecule in our DFT code, with a search for lower electronic states, 2 runs (5 atoms): 10 to 18 s each on 8 vCPUs (AMD EPYC, Intel Xeon).", "HSE06-D3(BJ) single point of a molecule in our DFT code, with a search for lower electronic states (5 atoms): 11 s on one H200.", "ωB97M-V single point of a molecule in our DFT code, with a search for lower electronic states (5 atoms): 17 s on one H100.", "HSE06-D3(BJ) single point in our DFT code, with a search for lower electronic states (126 atoms): 580 s on 16 vCPUs (Intel Xeon).", "ωB97M-V single point in our DFT code, with a search for lower electronic states (126 atoms): 2,868 s on 16 vCPUs (Intel Xeon).", "HSE06-D3(BJ) single point of a molecule in our DFT code, with a search for lower electronic states (5 atoms): 21 s on 16 vCPUs (AMD EPYC).", "ωB97M-V single point of a molecule in our DFT code, with a search for lower electronic states (5 atoms): 73 s on 16 vCPUs (Intel Xeon)."]}